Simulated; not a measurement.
{"material": "amorphous SiO₂/largely crystalline HfO₂ with an oxide layer of 75% Y and 25% Ge", "family": "dipole layers between amorphous silica and largely crystalline hafnia", "design": {"dopant": "Y", "codopant": "Ge", "share": 25}, "added_cations_1e14_per_cm2": {"Ge": 1.81, "Y": 5.44}, "method": "Learned potentials made this structure. NEP89 quenched the two films, and PET-MAD relaxed them, and then, with every mass set to 25 u, melted the middle of the stack at 5000 K, held it at 3200 K for 4.5 ps, cooled it to 1400 K in 9 ps and then to 100 K, and relaxed it. r²SCAN at 500 eV (PAW, Γ point, dipole correction) then relaxed it for up to 12 steps, towards 0.12 eV/Å. Atoms tagged 0 stayed where the potentials put them, and those tagged 2 moved as one body. The undoped stacks' and crystalline oxides' values were calculated beforehand in the DFT code, with the same PAW files. A threshold shift is the vacuum step of a blank, which is the same stack with a layer of HfO₂, less this stack's.", "check_against_measurements": "This method missed its check: for six elements, differences between mean shifts were 0.32 V off, where 0.25 was allowed and predicting no change gives 0.44. That supports a large change's direction, and not its size. The other quantities are unchecked. No measured shift was compared for Ge. Measured with Y alone, in other stacks: −0.14 V for 0.1 nm of its oxide, and −0.22 V for 0.7 nm (Zheng et al., IEEE Transactions on Electron Devices, 2022).", "limits": "There is no silicon channel, gate metal or fixed charge, and the layer was put at the interface by hand. The potentials have no explicit long-range electrostatics. PET-MAD's energies favour large dipoles more than r²SCAN's do, so it probably exaggerates differences between layers. The slab's free faces can set its gap. The melt's height is fixed by an assumed volume for each oxide, which the added thickness mostly repeats.", "note": "This is one small glass. Its step scatters from glass to glass by 0.6 to 1.2 V, depending on the layer, so only the mean of many is a prediction. A state's shares are as the DFT code divides it among the atoms, and another division would give other shares.", "zero_of_the_shifts": "The blank only adds HfO₂ to HfO₂, which should shift nothing, yet its vacuum step lies 0.26 ± 0.05 V from that of the stack with no layer, for an unknown cause. So the zero of these shifts is unsure by about that much, and those from the blank were mostly more negative than the measured ones.", "threshold_shift_of_all_cells_V": {"mean": -0.322, "standard_error": 0.075, "cells": 128, "mean_from_the_stack_with_no_layer": -0.057}, "r2SCAN": {"vacuum_step_hafnia_less_silica_eV": 0.233, "slab_gap_eV": 2.592, "highest_filled_state_shares": {"O": 0.94, "Si": 0.0, "Hf": 0.06, "Y": 0.0, "Ge": 0.0}, "lowest_empty_state_shares": {"O": 0.51, "Si": 0.44, "Hf": 0.0, "Y": 0.01, "Ge": 0.04}, "threshold_shift_V": -1.149, "largest_force_left_eV_per_angstrom": 0.06, "dopants": {"Ge": {"effective_coordination_number": 3.75, "oxygen_bond_angstrom": 1.745, "share_of_its_oxygens_on_Si": 0.5, "share_of_its_oxygens_on_Hf": 0.12}, "Y": {"effective_coordination_number": 4.7, "oxygen_bond_angstrom": 2.221, "share_of_its_oxygens_on_Si": 0.48, "share_of_its_oxygens_on_Hf": 0.43}}, "Si_O_Si_bridges": 40, "oxygens_on_one_Si": 15, "O_O_bonds": 0}, "structure_from_the_learned_potentials": {"cell_angstrom": [10.5, 10.5, 30.0], "elements": "O O O O O O O O O O Si O O Si O Si O Si Si Si O O Si O Si Si O O O O O O O O O Si Si Si Si O O O O Si Si Si Si O O O O O O Si O Si Si Si O Si Si O O O Si O O O O O O O O O Hf O O Hf O O O O Hf Hf O Hf Hf O O O O O O O Hf Hf Hf O O O Hf O O O O Hf O O O O O Hf Hf O O O O Hf O O O Hf Hf O O Hf Hf O O O Hf O Hf O O Hf Hf O Hf O Hf O O O Y Ge O Ge O Y Y Y O O O O Y O O O Y O O O O", "tags": "111111010110011001101100110001111110100000001100101011010100010101000000212212122222111121121111122112211112221212222211212122112222211111212211111111111111111111111", "positions_angstrom": [[1.022, 4.303, 13.237], [6.022, 8.868, 12.875], [9.617, 10.283, 11.214], [1.448, 0.396, 10.035], [10.079, 4.413, 11.006], [7.482, 6.782, 13.624], [4.453, 9.65, 7.109], [0.556, 2.225, 11.665], [8.537, 1.467, 6.661], [8.97, 6.674, 11.464], [2.092, 5.504, 13.248], [7.376, 3.233, 5.348], [0.946, 4.693, 7.35], [3.38, 0.634, 12.57], [5.896, 10.396, 10.805], [6.876, 3.673, 9.271], [5.668, 2.308, 6.873], [6.137, 10.38, 12.393], [1.683, 1.918, 10.562], [7.638, 4.477, 6.389], [7.538, 4.738, 10.283], [6.937, 2.129, 9.811], [7.037, 1.801, 6.133], [3.736, 7.984, 9.168], [10.408, 3.55, 12.344], [10.452, 10.305, 9.85], [4.227, 7.091, 6.762], [0.634, 2.072, 6.941], [2.06, 8.692, 7.243], [9.576, 0.243, 17.064], [9.93, 7.73, 17.414], [1.967, 6.777, 12.298], [5.012, 0.857, 13.074], [9.134, 3.243, 13.227], [10.023, 6.571, 14.111], [10.15, 5.696, 7.373], [8.972, 7.133, 13.051], [1.544, 3.213, 7.679], [5.978, 0.838, 9.52], [6.539, 0.26, 5.756], [0.088, 8.867, 9.075], [5.784, 6.479, 8.738], [7.687, 3.846, 7.887], [4.573, 2.698, 7.998], [6.371, 7.858, 14.112], [4.756, 6.959, 9.845], [0.469, 8.68, 7.493], [9.09, 5.178, 6.248], [4.899, 6.464, 11.293], [5.279, 3.87, 8.913], [5.067, 6.772, 14.053], [10.352, 9.984, 6.717], [3.056, 1.813, 11.47], [9.16, 10.316, 12.774], [9.738, 0.863, 8.848], [7.996, 5.13, 17.04], [5.798, 6.813, 7.131], [9.034, 5.443, 10.401], [4.536, 1.378, 8.954], [9.944, 0.983, 7.247], [3.575, 8.362, 7.579], [8.978, 8.755, 13.103], [6.461, 5.6, 6.302], [9.997, 0.549, 13.886], [6.073, 9.755, 6.972], [7.594, 0.539, 12.805], [9.519, 5.755, 8.866], [6.605, 8.215, 6.82], [3.15, 3.108, 7.338], [6.627, 10.364, 8.388], [1.504, 2.949, 9.266], [10.481, 7.232, 6.976], [4.573, 1.291, 22.835], [5.973, 8.029, 20.254], [1.071, 8.012, 24.225], [1.068, 9.266, 22.642], [6.614, 5.268, 20.916], [6.32, 5.428, 23.124], [1.025, 4.932, 18.92], [1.073, 6.541, 22.837], [6.319, 4.053, 24.595], [8.067, 9.268, 22.642], [9.82, 5.43, 23.124], [4.572, 2.761, 24.226], [3.889, 8.656, 15.391], [1.156, 3.651, 20.478], [0.509, 6.889, 15.914], [9.901, 2.508, 20.7], [8.07, 6.544, 22.834], [7.001, 6.428, 17.145], [2.768, 10.485, 21.0], [1.074, 4.015, 22.645], [6.523, 2.556, 20.832], [6.32, 10.442, 21.017], [2.574, 6.312, 19.309], [1.203, 9.128, 20.548], [2.597, 1.166, 18.836], [2.822, 1.613, 24.652], [2.82, 4.054, 24.603], [0.93, 8.739, 15.232], [8.156, 3.653, 20.54], [9.816, 1.614, 24.652], [2.822, 6.865, 24.652], [9.697, 5.19, 20.855], [7.617, 10.128, 18.85], [6.384, 6.304, 19.305], [2.715, 0.956, 16.813], [6.32, 9.305, 24.6], [8.071, 1.296, 22.826], [4.571, 6.543, 22.833], [2.07, 6.707, 17.29], [9.818, 0.178, 23.125], [6.349, 1.399, 19.336], [6.319, 6.862, 24.651], [9.82, 6.864, 24.65], [4.577, 9.267, 22.64], [4.568, 4.016, 22.644], [2.82, 0.179, 23.124], [2.571, 5.257, 20.983], [3.05, 8.105, 20.142], [1.07, 1.291, 22.842], [4.509, 9.416, 20.545], [4.572, 8.012, 24.224], [9.73, 10.063, 20.732], [2.821, 9.305, 24.593], [8.07, 2.762, 24.221], [9.817, 1.056, 18.973], [1.144, 10.247, 18.938], [8.071, 4.02, 22.639], [6.325, 1.611, 24.649], [8.07, 8.013, 24.226], [9.819, 4.056, 24.596], [6.323, 0.176, 23.124], [5.879, 1.848, 15.522], [2.77, 2.604, 20.148], [9.883, 6.151, 18.962], [7.843, 9.069, 20.543], [5.38, 2.727, 18.141], [1.07, 2.764, 24.229], [8.146, 2.203, 18.86], [2.821, 5.426, 23.129], [9.816, 9.306, 24.597], [8.27, 7.438, 19.47], [4.495, 6.203, 18.547], [8.236, 8.947, 17.079], [5.046, 5.426, 12.862], [3.494, 4.704, 12.923], [5.632, 3.275, 16.535], [3.275, 9.648, 12.022], [7.274, 2.754, 13.931], [4.013, 6.537, 16.266], [4.299, 0.227, 15.6], [6.746, 8.72, 15.411], [4.594, 4.472, 15.926], [4.557, 0.193, 18.967], [9.576, 5.365, 16.809], [0.764, 0.356, 15.644], [7.35, 3.92, 16.148], [0.69, 7.362, 19.865], [2.657, 0.592, 14.049], [2.51, 8.418, 13.65], [8.025, 4.846, 18.715], [0.81, 2.229, 18.521], [6.221, 4.221, 12.856], [2.228, 6.185, 14.759]]}, "structure_after_r2SCAN": {"cell_angstrom": [10.5, 10.5, 30.0], "elements": "O O O O O O O O O O Si O O Si O Si O Si Si Si O O Si O Si Si O O O O O O O O O Si Si Si Si O O O O Si Si Si Si O O O O O O Si O Si Si Si O Si Si O O O Si O O O O O O O O O Hf O O Hf O O O O Hf Hf O Hf Hf O O O O O O O Hf Hf Hf O O O Hf O O O O Hf O O O O O Hf Hf O O O O Hf O O O Hf Hf O O Hf Hf O O O Hf O Hf O O Hf Hf O Hf O Hf O O O Y Ge O Ge O Y Y Y O O O O Y O O O Y O O O O", "tags": "111111010110011001101100110001111110100000001100101011010100010101000000212212122222111121121111122112211112221212222211212122112222211111212211111111111111111111111", "positions_angstrom": [[0.892, 4.245, 13.206], [5.876, 8.754, 12.715], [9.504, 10.206, 11.161], [1.392, 0.392, 10.064], [10.024, 4.505, 11.025], [7.341, 6.741, 13.558], [4.453, 9.65, 7.109], [0.39, 2.233, 11.576], [8.537, 1.467, 6.661], [8.784, 6.786, 11.322], [1.923, 5.481, 13.069], [7.376, 3.233, 5.348], [0.946, 4.693, 7.35], [3.264, 0.586, 12.509], [5.833, 10.346, 10.743], [6.876, 3.673, 9.271], [5.668, 2.308, 6.873], [5.986, 10.291, 12.333], [1.598, 1.927, 10.566], [7.638, 4.477, 6.389], [7.506, 4.746, 10.272], [6.942, 2.125, 9.808], [7.037, 1.801, 6.133], [3.736, 7.984, 9.168], [10.262, 3.543, 12.307], [10.412, 10.29, 9.852], [4.227, 7.091, 6.762], [0.634, 2.072, 6.941], [2.06, 8.692, 7.243], [9.173, 0.292, 16.788], [9.649, 7.762, 17.117], [1.805, 6.733, 12.087], [4.885, 0.784, 12.993], [8.942, 3.237, 13.119], [9.906, 6.486, 13.843], [10.15, 5.696, 7.373], [8.795, 7.136, 12.928], [1.544, 3.213, 7.679], [5.978, 0.838, 9.52], [6.539, 0.26, 5.756], [0.088, 8.867, 9.075], [5.784, 6.479, 8.738], [7.687, 3.846, 7.887], [4.573, 2.698, 7.998], [6.174, 7.782, 13.991], [4.744, 6.949, 9.846], [0.469, 8.68, 7.493], [9.09, 5.178, 6.248], [4.875, 6.358, 11.248], [5.279, 3.87, 8.913], [4.907, 6.687, 13.944], [10.352, 9.984, 6.717], [2.948, 1.831, 11.483], [9.0, 10.289, 12.703], [9.738, 0.863, 8.848], [7.516, 5.126, 16.729], [5.798, 6.813, 7.131], [8.972, 5.487, 10.374], [4.536, 1.378, 8.954], [9.944, 0.983, 7.247], [3.575, 8.362, 7.579], [8.805, 8.747, 13.102], [6.461, 5.6, 6.302], [9.827, 0.608, 13.751], [6.073, 9.755, 6.972], [7.436, 0.46, 12.742], [9.519, 5.755, 8.866], [6.605, 8.215, 6.82], [3.15, 3.108, 7.338], [6.627, 10.364, 8.388], [1.504, 2.949, 9.266], [10.481, 7.232, 6.976], [4.067, 1.286, 22.49], [5.512, 8.034, 19.93], [0.565, 8.007, 23.88], [0.562, 9.261, 22.296], [6.148, 5.27, 20.576], [5.814, 5.422, 22.779], [0.541, 4.955, 18.559], [0.567, 6.535, 22.492], [5.813, 4.048, 24.249], [7.561, 9.263, 22.297], [9.314, 5.424, 22.779], [4.066, 2.755, 23.881], [3.648, 8.588, 15.249], [0.662, 3.667, 20.144], [0.258, 6.906, 15.677], [9.394, 2.513, 20.392], [7.564, 6.538, 22.489], [6.373, 6.3, 16.788], [2.295, 10.502, 20.625], [0.568, 4.01, 22.3], [6.042, 2.554, 20.514], [5.829, 10.448, 20.67], [2.111, 6.321, 19.014], [0.714, 9.136, 20.203], [2.15, 1.183, 18.641], [2.316, 1.608, 24.307], [2.314, 4.049, 24.258], [0.697, 8.724, 14.991], [7.658, 3.667, 20.219], [9.31, 1.609, 24.307], [2.316, 6.859, 24.307], [9.211, 5.204, 20.518], [7.191, 10.198, 18.55], [5.928, 6.31, 18.984], [2.337, 0.994, 16.624], [5.814, 9.299, 24.255], [7.565, 1.291, 22.481], [4.065, 6.538, 22.488], [1.768, 6.71, 17.02], [9.312, 0.173, 22.78], [5.887, 1.421, 19.012], [5.813, 6.857, 24.306], [9.314, 6.859, 24.305], [4.071, 9.262, 22.294], [4.062, 4.01, 22.298], [2.314, 0.173, 22.779], [2.055, 5.246, 20.657], [2.566, 8.129, 19.796], [0.564, 1.286, 22.496], [4.038, 9.405, 20.208], [4.066, 8.007, 23.879], [9.248, 10.085, 20.401], [2.315, 9.3, 24.248], [7.564, 2.757, 23.876], [9.341, 1.11, 18.712], [0.665, 10.262, 18.593], [7.565, 4.015, 22.294], [5.819, 1.606, 24.304], [7.564, 8.008, 23.88], [9.313, 4.051, 24.251], [5.817, 0.17, 22.779], [5.589, 1.721, 15.392], [2.3, 2.628, 19.932], [9.418, 6.161, 18.643], [7.348, 9.089, 20.209], [4.882, 2.771, 17.871], [0.564, 2.759, 23.884], [7.665, 2.254, 18.518], [2.315, 5.421, 22.784], [9.31, 9.3, 24.252], [7.79, 7.529, 19.0], [4.047, 6.155, 18.327], [7.946, 8.985, 16.865], [4.878, 5.294, 12.816], [3.304, 4.65, 12.726], [5.223, 3.22, 16.249], [3.181, 9.626, 11.887], [7.116, 2.631, 13.858], [3.777, 6.472, 16.068], [4.005, 0.142, 15.621], [6.472, 8.714, 15.254], [4.229, 4.39, 15.535], [4.119, 0.164, 18.596], [9.068, 5.464, 16.49], [0.495, 0.316, 15.546], [6.965, 3.841, 15.894], [0.208, 7.365, 19.572], [2.49, 0.488, 13.946], [2.322, 8.39, 13.469], [7.567, 4.885, 18.401], [0.371, 2.262, 18.289], [6.05, 4.089, 12.786], [2.053, 6.211, 14.546]]}, "run_times": ["melt and quench of 2 cells with the learned potential PET-MAD, 64 runs (165 atoms): 2,286 to 6,324 s each on 4 vCPUs (AMD EPYC, Intel Xeon).", "r²SCAN relaxation, 128 runs (165 atoms): 93 to 1,275 s each on 16 vCPUs (AMD EPYC, Intel Xeon).", "HSE06 single point, 4 runs (165 atoms): 415 to 929 s each on 16 vCPUs (AMD EPYC, Intel Xeon)."]}